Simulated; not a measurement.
{"formula": "Ca2ZnGa", "space_group": "P4/mmm", "property": "orbital make-up of the electronic states", "method": {"name": "r²SCAN, with Löwdin's projections of the states", "program": "our DFT code", "known_error": "In our tests on 61 crystals, our DFT code and VASP agreed within 0.05 eV on a centre and 1 point on a share nine times in ten, but another choice of orbitals often changes a share by 10 to 60% of itself, and typically moves a centre by 0.1 eV, or by 0.3 for an early metal's d and 0.7 for a metal's p."}, "notes": ["Our DFT code projects the states on free atoms' orbitals, made orthogonal by Löwdin's method, and our own script averages over energy, so counts and shares are approximate.", "A shell's centre is the mean energy of the middle 80% of its filled states, over all its element's atoms, and its marks are the means around their 10% and 90% points. Its count includes its share of the bonds, so a formally empty shell has one too.", "In our tests against measurement (in arXiv:1505.05245 and arXiv:2007.11150), r²SCAN put the d states of Zn and Cd 1.6 to 3.2 eV too high.", "Energies are from the Fermi level, and states are counted down to −17 eV. A shell may have gaps between its marks, so its centre is a mean and needn't be a level. Weight in a distant band can pull a mark far out, and the centre too.", "Densities of states are of both spins, and are converged to about 5%, except beside narrow peaks and in dips. Those at the Fermi level are averaged over about 0.1 eV, so beside a steep edge they take in its tail.", "The rest of the states lies in shells that aren't named, such as most elements' outer s, or in no orbital, as between the atoms. Most metals' empty p shells aren't projected on, so their neighbours' counts and shares take in part of that weight.", "The empty d shell of Ca is projected on for the shares, and not for the counts.", "The d shell of Ca is wide enough to take in part of the neighbours' states, so its weight at the Fermi level can be too high."], "values": {"filled_shells": {"Zn 3d": {"electrons_per_atom": 10.0, "centre_eV": -7.19, "lower_mark_eV": -7.2, "upper_mark_eV": -7.1}, "Ga 4s": {"electrons_per_atom": 1.7, "centre_eV": -5.64, "lower_mark_eV": -6.9, "upper_mark_eV": -3.1}, "Ga 4p": {"electrons_per_atom": 3.2, "centre_eV": -1.17, "lower_mark_eV": -3.6, "upper_mark_eV": -0.2}}, "states_at_the_fermi_level_per_eV_per_atom": 0.44, "mean_states_per_eV_per_atom_in_ranges_from_the_fermi_level": {"−1.5 to 0 eV": 0.65, "−0.3 to 0 eV": 0.6, "0 to 0.3 eV": 0.27, "0 to 1.5 eV": 0.4}, "shares_at_the_fermi_level_percent": {"Ca 3d": 39, "Ga 4p": 38, "Ga 4s": 1, "the rest": 21}, "states_at_the_fermi_level_per_eV_per_atom_of_its_element": {"Ca 3d": 0.34, "Zn 3d": 0.006, "Ga 4s": 0.023, "Ga 4p": 0.66}}, "structure": {"cell": {"a": 5.201, "c": 3.593}, "sites": [["Ca", "2e", 0, 0.5, 0.5], ["Zn", "1a", 0, 0, 0], ["Ga", "1c", 0.5, 0.5, 0]], "relaxed_in": "r²SCAN", "starting_structure": "a calculated one from the Alexandria database"}, "ground_state": {"method": "r²SCAN", "program": "our DFT code", "energy_above_hull_meV_per_atom": 36, "magnetic_order": "none"}, "notes_on_the_results": {"notes": ["Within 1.5 eV of the Fermi level the density of states, per eV and atom and averaged over about 0.1 eV, is highest (0.92) at −0.90 eV. It stays above half of that from −1.28 to −0.03 eV. Within 1.5 eV of the Fermi level it is lowest (0.27) at +0.15 eV."]}, "run_times": {"this_property": ["Our DFT code, r²SCAN single point with density of states, 2 runs (4 atoms, 490 k-points, 3,042-point k-mesh for the density of states): 17 to 19 s each on 4 vCPUs (AMD EPYC).", "Of these, the runs added for the analysis of the shells (methods run: r²SCAN) used 68 vCPU-seconds.", "Of these, the runs added for the analysis of the Fermi level (methods run: r²SCAN) used 76 vCPU-seconds.", "A calculation may also rest on runs that weren't added for it."]}}